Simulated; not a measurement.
{"formula": "Zr3IrN", "space_group": "Cmcm", "property": "optical response and colour of a metal", "method": {"name": "r²SCAN", "program": "dft", "known_error": "In our tests on 21 metals, its reflectance near 633 nm missed the measured one by 4 percentage points in the median, but by 19 to 28 in copper, TiN and AuAl₂, and in an earlier test by 38 in VN."}, "notes": ["The spectrum is that of independent particles, without local fields or spin–orbit coupling. The free electrons' damping isn't calculated, but taken as 0.1 eV. The transitions between bands are smeared by 0.1 eV, and their lifetimes, which would smooth peaks and dips, are left out.", "A reflectance is a flat surface's at normal incidence, and the colour is that of its mirror reflection in daylight. They and ε are means over polarisations. The film is free-standing and has that mean ε, and the sunlight is AM1.5G. The sphere is far smaller than the wavelength, and a value for a range is a mean over photon energy.", "The lowest plasmon is taken as the first energy at which ε₁ rises through zero with an ε₂ under 2, or under 5 if that zero is sharp. The strongest peak of energy loss can lie far higher. Over 8 eV ε₁ often grazes zero, so the plasmon can be many eV wide, and another zero could have counted. Its energy hasn't been tested against measurement."], "values": {"unscreened_plasma_energy_of_free_electrons_eV": 3.37, "least_unscreened_plasma_energy_over_polarisations_eV": 2.82, "polarisation_of_plasmon_and_onset": "along a", "lowest_plasmon_eV": 13.99, "interband_onset_eV": null, "reflectance_percent": {"450 nm": 45, "550 nm": 52, "633 nm": 54, "650 nm": 54}, "permittivity_at_633_nm": {"ε1": -0.7, "ε2": 19}, "interband_ε2": {"0.5 eV": 54, "0.75 eV": 42, "1 eV": 30, "1.25 eV": 31, "1.5 eV": 29, "2 eV": 18, "3 eV": 10, "5 eV": 10}, "plasmonic_quality_−ε1/ε2_at_633_nm": 0.04, "colour_CIELAB": {"L*": 77, "a*": -1, "b*": 7, "C*": 7}, "sunlight_absorbed_by_an_opaque_piece_percent": 45, "daylight_through_a_10_nm_film_percent": 27, "width_of_hyperbolic_range_eV": 0.0, "absorption_of_a_small_sphere_in_water_um2_per_um3": {"400 to 700 nm": 17, "700 to 1350 nm": 4.7}, "mean_interband_ε2_from_800_to_2500_nm": 36}, "structure": {"cell": {"a": 3.302, "b": 11.561, "c": 8.875}, "sites": [["Zr", "4c", 0, 0.0568, 0.25], ["Zr", "8f", 0, 0.3699, 0.0582], ["Ir", "4c", 0, 0.7464, 0.25], ["N", "4a", 0, 0, 0]], "relaxed_in": "r²SCAN", "starting_structure": "a calculated one from the Alexandria database"}, "ground_state": {"method": "r²SCAN", "program": "dft", "energy_above_hull_meV_per_atom": 0, "magnetic_order": "none"}, "notes_on_the_results": {"notes": ["The free electrons' plasma energy is 3.37 eV (4.1 along a, 2.8 along b and 3.0 along c). The plasmon is given for light polarised along a, where the crystal conducts best. That polarisation's ε₁ first rises through zero at 1.20 eV, but with an ε₂ of 32 that is too damped to count as a plasmon. The lowest zero that is sharp, or has little loss, is the plasmon at 13.99 eV.", "For light polarised along a, the ε₂ of the transitions between bands is already over 1 at 0.3 eV, the lowest energy that is looked at, so no onset is given. A clear window, in which it stays under 1 just above the plasmon, is looked for only where the plasmon lies under 5 eV.", "At 633 nm, by axis, ε is −7.6 + 20i along a, 4.1 + 21i along b and 1.5 + 15i along c. Depending on the polarisation, it reflects 62% along a, 52% along b and 47% along c, a contrast of 15 points.", "The absorption of a small sphere of it in water has no strong, clear peak between 0.5 and 5 eV, but rises to 43 μm² per μm³ by 5 eV. The sphere's plasmon needs ε₁ near −3.5 and a small ε₂.", "From 1.30 eV to 3.02 eV, ε₁ is negative for one polarisation and positive for another, and that is the widest of several such stretches. But to count as hyperbolic it has to be larger in size than ε₂ in both, and no such range is 0.05 eV wide. Within that stretch it comes nearest at 1.47 eV, where ε is −10 + 34i along a, 9.2 + 30i along b and 1.2 + 26i along c."]}, "run_times": {"this_property": ["r²SCAN single point with independent-particle optics (10 atoms, 432 k-points, 216-point k-mesh for the optics, 151 bands, k·p interpolation between the k-points): 2.2 min on 4 vCPUs (AMD EPYC)."]}}